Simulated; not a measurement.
{"material": "amorphous SiO₂/largely crystalline HfO₂ with an oxide layer of 50% Ca and 50% La", "family": "dipole layers between amorphous silica and largely crystalline hafnia", "design": {"dopant": "Ca", "codopant": "La", "share": 50}, "added_cations_1e14_per_cm2": {"Ca": 3.63, "La": 3.63}, "method": "Learned potentials made this structure. NEP89 quenched the two films, and PET-MAD relaxed them, and then, with every mass set to 25 u, melted the middle of the stack at 5000 K, held it at 3200 K for 4.5 ps, cooled it to 1400 K in 9 ps and then to 100 K, and relaxed it. r²SCAN at 500 eV (PAW, Γ point, dipole correction) then relaxed it for up to 12 steps, towards 0.12 eV/Å. Atoms tagged 0 stayed where the potentials put them, and those tagged 2 moved as one body. The undoped stacks' and crystalline oxides' values were calculated beforehand in the DFT code, with the same PAW files. A threshold shift is the vacuum step of a blank, which is the same stack with a layer of HfO₂, less this stack's.", "check_against_measurements": "This method missed its check: for six elements, differences between mean shifts were 0.32 V off, where 0.25 was allowed and predicting no change gives 0.44. That supports a large change's direction, and not its size. The other quantities are unchecked. No measured shift was compared for Ca.", "limits": "There is no silicon channel, gate metal or fixed charge, and the layer was put at the interface by hand. The potentials have no explicit long-range electrostatics. PET-MAD's energies favour large dipoles more than r²SCAN's do, so it probably exaggerates differences between layers. The slab's free faces can set its gap. The melt's height is fixed by an assumed volume for each oxide, which the added thickness mostly repeats.", "note": "This is one small glass. Its step scatters from glass to glass by 0.6 to 1.2 V, depending on the layer, so only the mean of many is a prediction. A state's shares are as the DFT code divides it among the atoms, and another division would give other shares.", "zero_of_the_shifts": "The blank only adds HfO₂ to HfO₂, which should shift nothing, yet its vacuum step lies 0.26 ± 0.05 V from that of the stack with no layer, for an unknown cause. So the zero of these shifts is unsure by about that much, and those from the blank were mostly more negative than the measured ones.", "threshold_shift_of_all_cells_V": {"mean": -0.722, "standard_error": 0.076, "cells": 127, "mean_from_the_stack_with_no_layer": -0.454}, "r2SCAN": {"vacuum_step_hafnia_less_silica_eV": -2.641, "slab_gap_eV": 3.27, "highest_filled_state_shares": {"Si": 0.03, "O": 0.95, "Hf": 0.0, "Ca": 0.01, "La": 0.0}, "lowest_empty_state_shares": {"Si": 0.0, "O": 0.41, "Hf": 0.56, "Ca": 0.0, "La": 0.02}, "threshold_shift_V": 1.133, "largest_force_left_eV_per_angstrom": 0.052, "dopants": {"Ca": {"effective_coordination_number": 4.97, "oxygen_bond_angstrom": 2.326, "share_of_its_oxygens_on_Si": 0.55, "share_of_its_oxygens_on_Hf": 0.6}, "La": {"effective_coordination_number": 5.48, "oxygen_bond_angstrom": 2.426, "share_of_its_oxygens_on_Si": 0.55, "share_of_its_oxygens_on_Hf": 0.5}}, "Si_O_Si_bridges": 39, "oxygens_on_one_Si": 18, "O_O_bonds": 0}, "structure_from_the_learned_potentials": {"cell_angstrom": [10.5, 10.5, 29.0], "elements": "Si O O O O O O Si O Si O O Si O Si Si O O O O O O O Si O Si Si Si O Si O O Si O Si O O O Si Si O O O O O O Si Si O O O O O O Si Si O O O O O Si Si O O O O Si O Si O Si O Hf Hf O Hf Hf Hf O O Hf Hf O O Hf Hf O Hf O O O O O O O Hf O Hf Hf O O O Hf O O O O O O Hf O O Hf O O O Hf O O O Hf O O O Hf O Hf O O O O O O O Hf Hf O Hf Hf O O O O Ca Ca O O La La O La La O Ca O Ca O O O O O", "tags": "000101010101000101100110101010011100000101101001111000110010110010111110122221212221221211212122211112212211221111111222222112211121212112212111111111111111111111", "positions_angstrom": [[4.192, 7.309, 6.258], [10.113, 2.678, 6.934], [5.676, 0.878, 5.136], [4.005, 4.88, 12.051], [7.445, 2.252, 6.641], [0.511, 8.144, 16.681], [2.158, 2.069, 6.412], [3.93, 8.901, 11.46], [2.629, 6.923, 6.03], [1.918, 5.896, 14.613], [1.363, 6.406, 8.358], [2.283, 6.005, 10.547], [7.486, 5.762, 8.592], [6.693, 7.176, 8.479], [5.198, 10.013, 5.955], [8.842, 0.246, 9.754], [8.448, 8.192, 6.391], [7.758, 5.386, 10.117], [8.102, 0.311, 11.187], [10.499, 6.681, 5.991], [5.989, 3.708, 5.268], [4.983, 5.851, 9.817], [0.636, 8.088, 10.481], [3.377, 1.341, 7.208], [6.837, 4.602, 17.391], [1.363, 6.176, 6.73], [6.455, 3.313, 16.353], [5.959, 2.256, 6.018], [7.012, 1.791, 16.605], [1.162, 3.162, 7.094], [6.44, 9.789, 6.976], [8.528, 7.046, 12.134], [0.928, 6.593, 9.903], [10.476, 0.011, 10.008], [8.837, 1.728, 7.238], [5.156, 6.067, 5.898], [8.263, 9.516, 8.794], [6.666, 4.734, 7.638], [5.213, 7.354, 9.096], [0.282, 0.634, 13.785], [4.788, 8.552, 5.352], [6.097, 3.665, 11.264], [3.517, 7.539, 12.261], [4.737, 2.256, 7.118], [8.9, 4.316, 12.278], [1.644, 3.34, 8.649], [6.424, 5.077, 6.044], [4.898, 0.07, 13.955], [4.95, 1.668, 13.739], [0.63, 5.508, 15.555], [0.921, 10.402, 15.123], [8.926, 6.031, 7.909], [8.643, 1.626, 8.846], [3.774, 10.405, 6.624], [4.817, 4.412, 10.665], [8.8, 5.664, 11.352], [4.245, 7.67, 7.855], [7.83, 5.786, 5.543], [2.58, 9.685, 10.986], [1.404, 4.589, 6.407], [0.441, 9.973, 12.528], [0.942, 9.628, 10.977], [8.938, 6.659, 6.398], [8.978, 0.225, 6.626], [1.868, 2.19, 11.026], [2.813, 1.052, 8.705], [10.272, 5.644, 10.539], [2.58, 2.431, 9.647], [3.941, 3.343, 9.816], [2.931, 6.066, 11.997], [4.92, 8.492, 10.228], [8.029, 9.513, 7.184], [4.242, 4.414, 20.17], [9.566, 1.483, 23.438], [4.318, 9.316, 22.337], [0.82, 7.877, 23.861], [6.067, 1.481, 23.438], [9.094, 8.177, 17.095], [9.566, 6.732, 23.436], [3.726, 10.188, 15.019], [2.568, 8.2, 22.044], [7.816, 9.319, 22.34], [2.568, 6.729, 23.434], [2.656, 5.046, 18.095], [0.814, 5.436, 23.803], [0.817, 4.066, 22.335], [1.168, 6.33, 17.45], [7.812, 5.439, 23.81], [2.594, 10.414, 19.587], [9.45, 6.152, 17.692], [7.818, 2.631, 23.864], [3.106, 4.904, 15.037], [6.068, 2.952, 22.048], [8.99, 10.262, 17.611], [7.819, 7.88, 23.864], [4.317, 7.877, 23.862], [7.816, 4.069, 22.338], [5.152, 6.575, 18.763], [9.345, 6.354, 19.804], [6.169, 1.125, 19.793], [8.228, 4.36, 20.085], [2.568, 2.949, 22.043], [4.315, 2.628, 23.862], [6.212, 8.337, 19.165], [7.812, 0.19, 23.812], [9.555, 0.23, 21.853], [6.981, 8.283, 17.348], [0.851, 6.513, 19.454], [0.82, 2.628, 23.862], [2.563, 0.225, 21.852], [2.666, 3.272, 19.098], [2.266, 10.198, 17.682], [6.069, 2.903, 19.183], [9.632, 2.874, 19.461], [6.341, 10.116, 14.589], [5.976, 10.36, 18.265], [7.216, 3.748, 14.962], [0.818, 9.316, 22.336], [9.566, 8.204, 22.049], [6.063, 0.229, 21.852], [0.814, 0.187, 23.805], [4.317, 4.067, 22.335], [2.564, 5.475, 21.851], [8.216, 1.435, 19.811], [9.719, 3.115, 17.578], [6.068, 6.729, 23.437], [6.061, 5.478, 21.85], [6.252, 4.884, 19.399], [4.224, 9.13, 20.092], [2.231, 2.517, 17.34], [4.318, 0.186, 23.808], [9.172, 0.842, 13.838], [6.068, 8.202, 22.049], [3.741, 1.551, 19.684], [9.555, 5.479, 21.851], [2.275, 9.05, 15.997], [9.5, 10.203, 19.689], [9.567, 2.953, 22.049], [2.568, 1.48, 23.435], [7.151, 10.322, 16.49], [4.317, 5.435, 23.807], [0.912, 9.421, 20.283], [7.536, 9.514, 20.273], [0.895, 3.772, 20.133], [0.405, 1.198, 17.003], [9.04, 4.577, 16.075], [4.854, 3.402, 16.36], [8.479, 8.962, 15.371], [3.129, 2.527, 15.128], [8.248, 9.209, 13.007], [7.375, 6.756, 19.811], [3.129, 6.731, 19.903], [7.226, 2.617, 12.812], [9.39, 8.255, 19.132], [4.424, 5.703, 16.679], [2.354, 7.43, 14.779], [0.62, 3.612, 12.013], [2.85, 7.499, 17.393], [0.398, 1.215, 19.316], [4.801, 9.784, 12.509], [1.023, 2.085, 13.759], [1.677, 5.643, 13.0]]}, "structure_after_r2SCAN": {"cell_angstrom": [10.5, 10.5, 29.0], "elements": "Si O O O O O O Si O Si O O Si O Si Si O O O O O O O Si O Si Si Si O Si O O Si O Si O O O Si Si O O O O O O Si Si O O O O O O Si Si O O O O O Si Si O O O O Si O Si O Si O Hf Hf O Hf Hf Hf O O Hf Hf O O Hf Hf O Hf O O O O O O O Hf O Hf Hf O O O Hf O O O O O O Hf O O Hf O O O Hf O O O Hf O O O Hf O Hf O O O O O O O Hf Hf O Hf Hf O O O O Ca Ca O O La La O La La O Ca O Ca O O O O O", "tags": "000101010101000101100110101010011100000101101001111000110010110010111110122221212221221211212122211112212211221111111222222112211121212112212111111111111111111111", "positions_angstrom": [[4.192, 7.309, 6.258], [10.113, 2.678, 6.934], [5.676, 0.878, 5.136], [4.074, 4.841, 11.972], [7.445, 2.252, 6.641], [0.568, 7.901, 16.484], [2.158, 2.069, 6.412], [3.904, 8.844, 11.4], [2.629, 6.923, 6.03], [1.968, 5.694, 14.444], [1.363, 6.406, 8.358], [2.328, 6.019, 10.464], [7.486, 5.762, 8.592], [6.693, 7.176, 8.479], [5.198, 10.013, 5.955], [8.86, 0.244, 9.723], [8.448, 8.192, 6.391], [7.772, 5.353, 10.102], [8.14, 0.326, 11.167], [10.499, 6.681, 5.991], [5.989, 3.708, 5.268], [5.01, 5.845, 9.788], [0.556, 8.025, 10.45], [3.377, 1.341, 7.208], [6.918, 4.39, 17.201], [1.363, 6.176, 6.73], [6.501, 3.096, 16.184], [5.959, 2.256, 6.018], [7.069, 1.584, 16.448], [1.162, 3.162, 7.094], [6.44, 9.789, 6.976], [8.578, 6.882, 12.153], [0.92, 6.539, 9.889], [10.491, -0.014, 9.932], [8.837, 1.728, 7.238], [5.156, 6.067, 5.898], [8.263, 9.516, 8.794], [6.666, 4.734, 7.638], [5.213, 7.354, 9.096], [0.268, 0.501, 13.712], [4.788, 8.552, 5.352], [6.133, 3.59, 11.129], [3.542, 7.478, 12.213], [4.737, 2.256, 7.118], [8.926, 4.159, 12.2], [1.644, 3.34, 8.649], [6.424, 5.077, 6.044], [4.952, -0.075, 13.874], [5.041, 1.522, 13.684], [0.694, 5.248, 15.366], [0.982, 10.205, 14.968], [8.926, 6.031, 7.909], [8.643, 1.626, 8.846], [3.774, 10.405, 6.624], [4.862, 4.382, 10.578], [8.835, 5.533, 11.32], [4.245, 7.67, 7.855], [7.83, 5.786, 5.543], [2.553, 9.598, 10.909], [1.404, 4.589, 6.407], [0.402, 9.898, 12.428], [0.922, 9.561, 10.891], [8.938, 6.659, 6.398], [8.978, 0.225, 6.626], [1.956, 2.151, 11.024], [2.813, 1.052, 8.705], [10.315, 5.534, 10.529], [2.607, 2.43, 9.623], [3.956, 3.35, 9.73], [2.98, 6.002, 11.901], [4.936, 8.495, 10.2], [8.029, 9.513, 7.184], [4.339, 4.165, 19.954], [9.66, 1.204, 23.211], [4.412, 9.037, 22.11], [0.913, 7.598, 23.634], [6.161, 1.202, 23.211], [9.152, 7.911, 16.87], [9.66, 6.453, 23.21], [3.774, 10.032, 14.918], [2.662, 7.92, 21.817], [7.91, 9.04, 22.113], [2.662, 6.45, 23.207], [2.74, 4.81, 17.883], [0.908, 5.157, 23.576], [0.911, 3.786, 22.108], [1.241, 6.095, 17.238], [7.906, 5.16, 23.583], [2.663, 10.181, 19.382], [9.518, 5.885, 17.471], [7.912, 2.352, 23.637], [3.184, 4.738, 14.85], [6.161, 2.672, 21.822], [9.081, 10.011, 17.405], [7.912, 7.601, 23.637], [4.41, 7.598, 23.636], [7.91, 3.79, 22.111], [5.238, 6.34, 18.548], [9.422, 6.083, 19.563], [6.238, 0.894, 19.579], [8.308, 4.087, 19.882], [2.661, 2.67, 21.816], [4.409, 2.349, 23.635], [6.292, 8.091, 18.951], [7.906, -0.09, 23.586], [9.649, -0.049, 21.626], [7.048, 8.052, 17.142], [0.925, 6.242, 19.234], [0.914, 2.348, 23.635], [2.657, -0.054, 21.625], [2.763, 3.04, 18.876], [2.285, 9.951, 17.508], [6.17, 2.662, 18.974], [9.707, 2.599, 19.267], [6.38, 9.897, 14.461], [6.058, 10.13, 18.061], [7.236, 3.539, 14.791], [0.912, 9.036, 22.109], [9.66, 7.924, 21.822], [6.156, -0.051, 21.625], [0.908, -0.093, 23.578], [4.411, 3.787, 22.108], [2.658, 5.196, 21.624], [8.296, 1.16, 19.611], [9.785, 2.87, 17.396], [6.161, 6.45, 23.21], [6.155, 5.199, 21.624], [6.338, 4.644, 19.185], [4.306, 8.873, 19.878], [2.292, 2.256, 17.163], [4.412, -0.093, 23.581], [9.168, 0.675, 13.876], [6.162, 7.923, 21.822], [3.831, 1.306, 19.476], [9.649, 5.2, 21.624], [2.317, 8.85, 15.82], [9.588, 9.924, 19.461], [9.661, 2.674, 21.822], [2.661, 1.201, 23.208], [7.253, 10.121, 16.316], [4.411, 5.156, 23.58], [1.008, 9.137, 20.067], [7.639, 9.23, 20.059], [0.987, 3.5, 19.92], [0.454, 0.979, 16.808], [9.112, 4.292, 15.838], [4.902, 3.212, 16.24], [8.54, 8.724, 15.175], [3.182, 2.364, 14.946], [8.284, 9.042, 12.891], [7.456, 6.498, 19.601], [3.203, 6.485, 19.671], [7.256, 2.446, 12.617], [9.473, 7.981, 18.911], [4.531, 5.522, 16.46], [2.37, 7.232, 14.623], [0.626, 3.514, 11.949], [2.92, 7.266, 17.206], [0.474, 0.945, 19.122], [4.786, 9.732, 12.414], [0.987, 1.96, 13.705], [1.705, 5.496, 12.845]]}, "run_times": ["melt and quench of 2 cells with the learned potential PET-MAD, 64 runs (162 atoms): 2,109 to 5,651 s each on 4 vCPUs (AMD EPYC, Intel Xeon).", "r²SCAN relaxation, 128 runs (162 atoms): 99 to 1,797 s each on 16 vCPUs (AMD EPYC, Intel Xeon).", "HSE06 single point, 4 runs (162 atoms): 420 to 709 s each on 16 vCPUs (AMD EPYC)."]}